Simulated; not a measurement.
{"formula": "BaHCl3", "space_group": "P2_1/c", "property": "relaxed structure and formation energy", "method": {"name": "r²SCAN+rVV10", "program": "dft"}, "notes": ["A learned potential took the relaxation's first steps, and DFT finished it. No distortion of lower symmetry was looked for, except any that an order of spins or orbitals brings, so the crystal may be unstable against one.", "The hull is built from a list of measured and predicted phases of these elements, in the same method. Most of those were relaxed by a learned potential and then loosely by DFT, which in a few left the potential's cell as it was.", "The formation energy leaves out zero-point energy, which matters with so much hydrogen.", "A label such as Cl1 counts that element's sites, in the structure's order.", "The formation energy is relative to bcc Ba, H₂ molecules and Cl₂ molecules.", "Our list of phases has no other structure of this formula, so none was compared.", "The gap of a halide in r²SCAN+rVV10 is typically 25 to 35% too narrow, by our tests."], "values": {"formation_energy_eV_per_atom": -2.029, "energy_above_hull_meV_per_atom": 41, "cohesive_energy_eV_per_atom": 3.73, "band_gap_eV": 6.06, "gap_is_direct": true, "least_direct_gap_eV": 6.06, "density_g_per_cm3": 3.2, "volume_Å3_per_atom": 25.4, "magnetic_order": "none", "dimensions_of_bonding": 3, "is_polar": false, "nearest_neighbours_Å": {"H–Cl": 1.38, "Ba–Cl": 3.03}, "neighbours": {"Ba": "9 Cl at 3.03 to 3.61 Å", "H": "1 Cl at 1.38 Å, facing 1 Cl at 1.85 Å (Cl–H···Cl 163°)", "Cl1": "3 Ba (1 at 3.03, 1 at 3.04 and 1 at 3.06 Å)", "Cl2": "1 H at 1.85 Å (bonded to another atom) and 3 Ba (2 at 3.16 and 1 at 3.24 Å)", "Cl3": "1 H at 1.38 Å and 3 Ba (1 at 3.35, 1 at 3.42 and 1 at 3.61 Å)"}, "lowest_mixture_of_other_formulas": [{"formula": "BaCl2", "space_group": "Pnma", "share_of_atoms": 0.6, "formation_energy_eV_per_atom": -3.03, "structure_is_from": "the Materials Project"}, {"formula": "HCl", "space_group": "Cmc2_1", "share_of_atoms": 0.4, "formation_energy_eV_per_atom": -0.632, "structure_is_from": "the Materials Project"}], "energy_above_that_mixture_meV_per_atom": 41}, "structure": {"cell": {"a": 6.714, "b": 8.369, "c": 10.975, "beta": 124.55}, "sites": [["Ba", "4e", 0.164, 0.1223, 0.2387], ["H", "4e", 0.2747, 0.5606, 0.109], ["Cl", "4e", 0.1088, 0.1709, 0.9445], ["Cl", "4e", 0.2936, 0.6587, 0.9652], ["Cl", "4e", 0.334, 0.0005, 0.7428]], "relaxed_in": "r²SCAN+rVV10", "before_relaxation": {"source": "a calculated one from the Alexandria database", "space_group": "P2_1/c", "cell": {"a": 7.027, "b": 8.573, "c": 11.167, "beta": 125.01}, "sites": [["Ba", "4e", 0.1633, 0.1306, 0.2363], ["H", "4e", 0.2858, 0.5562, 0.1095], ["Cl", "4e", 0.1028, 0.1634, 0.9387], ["Cl", "4e", 0.2868, 0.6487, 0.964], ["Cl", "4e", 0.3466, 0.0031, 0.7441]]}}, "notes_on_the_results": {"notes": ["Through its 9 Cl, Ba shares faces with 2 Ba, edges with 2 Ba, and corners with 8 Ba.", "The relaxed crystal is itself among the listed phases, one from Alexandria.", "No moments survive from a start with parallel spins.", "The band gap is direct, at Γ."], "on_the_method": {"known_error": "On compounds with a large volume per atom in our tests, it missed measured formation enthalpies by 0.06 eV per atom and volumes by 1.7% on average. Its competing phases and elements may have used any of our builds. Put on one zero, their energies agreed within 0.13 meV per atom in nine of ten, but about one magnetic run in fifty ended in another state."}}, "run_times": {"relaxation_and_ground_state": ["The learned potential PET-MAD, first guess at the structure, which DFT may not use (20 atoms): 17 s on 4 vCPUs (AMD EPYC).", "r²SCAN+rVV10 single point, 2 runs (20 atoms): 16 s (72 k-points) and 37 s (24 k-points, spin-polarised) on 4 vCPUs.", "r²SCAN+rVV10 relaxation (20 atoms, 24 k-points, 7 steps): 16 s on 4 vCPUs (AMD EPYC 9R45).", "r²SCAN+rVV10 single point with band energies, 2 runs (20 atoms, 24 k-points): 12 s (bands at 5 k-points) and 29 s (bands at 56 k-points) on 4 vCPUs.", "Together these used 8.5 vCPU-minutes."]}}